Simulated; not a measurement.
{"property": "capture of carriers at a defect's level", "host": "β-Si₃N₄", "formula": "Si3N4", "space_group": "P6_3/m", "defect": "Ge on a site of Si next to Ti on a site of Si", "symbol": "Ge_Si–Ti_Si", "level": "(-2/-3)", "method": "Every value is calculated by DFT, and not measured, in our plane-wave PAW DFT code. Each is under its method's name: the screened hybrid HSE06; DD-r²SCAN, which is r²SCAN with a share of 1/ε∞ = 0.248 of unscreened exact exchange; the middle-range hybrid HISS; or plain r²SCAN, whose gap is too narrow. The cell has 168 sites, on r²SCAN's lattice, with one mean-value k-point and smooth cutoffs centred on 480 eV (HSE06 and HISS) and 510 eV (DD-r²SCAN and r²SCAN). Each charge's start came from a search of many sites, shapes and spins in r²SCAN and HSE06, on an earlier build. HSE06 relaxed those starts. To find two states that a downhill path joins, one charge's structure is then given the other charge and relaxed. Each method relaxed both states at those spins, and followed each along the line through the minima, with closed shells kept unpolarised. Lower electronic states were searched for at both minima's structures, and not at the other points. The points take a looser SCF tolerance than the default, which moved a test's energy by under 0.2 meV. Where the carrier leaves its orbital on the defect, the difference of the two curves is extended as a straight line. Levels have Kumagai and Oba's correction (Phys. Rev. B 89, 195205), and count from that method's own band edges. The ions beyond the cell are added, as a second vibration that a point charge displaces, to the relaxation energies, Huang–Rhys factors, light, barriers and cross-sections. Cross-sections follow Alkauskas, Yan and Van de Walle (Phys. Rev. B 90, 075202), on each method's anharmonic curves. All take HSE06's electron–phonon coupling with the bands within 26 meV of the edge, uncorrected for the cell's charge, and a point charge's Sommerfeld factor at HSE06's harmonic mean mass. That analysis is by our own code. There is no spin–orbit coupling, dispersion term, vibrational entropy or narrowing of the gap by vibrations.", "lab_check": {"result": "This kind missed most of the marks that were set before it was compared with measurements. Only its levels passed. The figures are HSE06's, mostly for Si, Ge and GaN, and no gate oxide or silicon nitride was checked.", "levels": "Passed in HSE06 and DD-r²SCAN, and missed in the other two. 55 of 57 were found, and missed by 0.13 eV on average (10% of the gap), and by up to 0.67. DD-r²SCAN's missed by 0.13, HISS's by 0.18 and r²SCAN's by 0.28. Differences within a host missed by 0.14 eV, which is 90% of their mean size, though those over 0.2 eV had the right sign in 93% of pairs. The only three in oxides (Ga₂O₃ and ZnO) were all about 0.4 eV too shallow (34 to 71% of their depth). HSE06's gaps of GaN and AlN are 8% too narrow, and the other hybrids' 5 to 16% too wide. Oxides' gaps may be further off.", "relaxation_energies": "Missed. 20 were too large by 0.17 eV on average (53% of the measured mean), as an offset and not a factor, and the other hybrids' were larger still. In GaN about 0.07 eV of that comes from how the measured ones are defined. Changes within a host were good to 28%, and those over 0.1 eV had the right sign in 96% of pairs. Ten phonon energies were 37% too low, largely as they leave out the ions beyond the cell.", "light": "Missed. All 16 energies were too low, by 0.45 eV on average (17%; DD-r²SCAN's missed by 12% and HISS's by 11%) and by up to 1.3 in ZnO, though changes over 0.2 eV within a host all had the right sign. Ten widths in GaN were within 11% on average, but their order was unreliable.", "cross_sections": "Missed badly. 30 of 44 got a value. The 16 that release under three times their relaxation energy were off by a median factor of 10, and by up to 10⁵. The other 14 were off by a median factor of about 6,000, and by up to 10¹⁰ or more, nearly all too low, as were all 7 at attractive centres.", "barriers": "Missed. The cross-sections' own had a value for only 11, which missed by 0.02 eV on average, or as much as their size. Of the 16 classical barriers on the curves, 8 were under 0.1 eV, and the rest were 0.12 to 2.3 eV. So a high barrier or a small cross-section here doesn't show that the real capture is slow."}, "known_error": "A random sample, of 69 levels of 25 defects, was repeated in HSE06 in a cell about twice as large, at one k-point. In gaps over 2 eV the levels moved by 0.3% of the gap on average, the relaxation energies by 1.5% of their mean and the barriers by 5% of theirs. In narrower gaps those were 1.3%, 7% and 27%, the last mostly in a few cases. Cross-sections typically moved under twofold, but at worst by over 10⁵ (in Ge). By the later, fuller set of those repeats, about one in nine distances between the minima, and one in seven Huang–Rhys factors, moved by 10% or more. Searching 26 crossings in all coordinates changed their barriers by about 20% of their mean, and lowered 5 by over 0.1 eV. In a small cell, VASP's HSE06 repeated 172 sums of the two relaxation energies to 0.3% of their mean in the wider gaps, and to 0.5% in the narrower. In one more it ended in another electronic state, and was 55% higher. A barrier that rests on an extended curve is rough. Searching 61 defects again, with three times the random moves, found a lower state at 7 of their 183 stable charges (4%).", "definitions": "Q is the mass-weighted distance along the straight line from the higher charge's minimum (x = 0) to the lower's (x = 1). A charge's relaxation energy is its energy at the other's structure above its own minimum. Its phonon energy is from the cell's curvature along Q about that minimum, and its Huang–Rhys factor counts the phonons in its relaxation. A barrier on the curves is the least classical energy at which the two states meet, with the carrier at its band's edge. Tunnelling or a crossing off the line can make a real activation energy far lower, and a repulsive centre's field adds to it. Marcus's is (released − λ)²/4λ, for the mean relaxation energy λ, where the two are within twofold. A capture is inverted if it releases more than the final charge's relaxation energy. Light's energies are vertical ones, between the level and that band's edge. They're given where they lie in the gap and both charges keep the carrier on the defect, and don't show that it glows. A width is at half height, for a Gaussian. It takes one vibration along the line for all those in the cell, and so is narrower than they would give wherever soft and stiff ones both take part. A cross-section is for direct capture by many phonons alone, into one final structure, and is the coefficient over √(3kT/m), with the density-of-states mass. It leaves out capture through excited or hydrogen-like states, other vibrations, Auger capture and light, so a real one can be far larger. The carrier is taken to be in its band, though many oxides trap holes by themselves. A host's atom between the sites, with an empty site beside it, has sometimes just swung aside by about 1 Å, with its bonds whole. A small v is a vacancy.", "notes_with_values_in_HSE06_unless_they_name_another_method": ["Some of these results are doubtful; see the notes after them."], "band_gap_eV": {"HSE06": 5.77, "DD-r²SCAN": 6.95, "HISS": 6.62, "r²SCAN": 4.99}, "level_above_valence_band_eV": {"HSE06": 3.69, "DD-r²SCAN": 4.36, "HISS": 4.33, "r²SCAN": 3.04}, "distance_between_the_minima_u½Å": {"HSE06": 4.16, "DD-r²SCAN": 4.1, "HISS": 4.3, "r²SCAN": 3.92}, "longest_move_of_an_atom_Å": {"HSE06": 0.46, "DD-r²SCAN": 0.45, "HISS": 0.48, "r²SCAN": 0.43}, "part_of_each_relaxation_energy_from_ions_beyond_the_cell_eV": 0.21, "states": [{"charge": -2, "net_spin_μB": 2, "structure_in_HSE06": "One Ge lies between the sites, with 3 N at 1.85 to 1.86 Å. One Ti lies on a 4-fold site of Si, with 4 N at 1.93 to 2.02 Å. A 4-fold site of Si is empty, 1.17 Å from the Ge and 4.74 Å from the Ti. Those two atoms are 3.67 Å apart.", "relaxation_energy_eV": {"HSE06": 1.24, "DD-r²SCAN": 1.31, "HISS": 1.38, "r²SCAN": 1.15}, "phonon_energy_meV": {"HSE06": 21, "DD-r²SCAN": 22, "HISS": 22, "r²SCAN": 22}, "Huang_Rhys_factor": {"HSE06": 50.0, "DD-r²SCAN": 51.0, "HISS": 56.0, "r²SCAN": 44.0}}, {"charge": -3, "net_spin_μB": 1, "structure_in_HSE06": "One Ge lies between the sites, with 3 N at 1.95 to 2.00 Å. One Ti lies on a 4-fold site of Si, with 4 N at 1.93 to 1.99 Å. A 4-fold site of Si is empty, 1.63 Å from the Ge and 4.66 Å from the Ti. Those two atoms are 3.25 Å apart.", "relaxation_energy_eV": {"HSE06": 1.53, "DD-r²SCAN": 1.59, "HISS": 1.67, "r²SCAN": 1.43}, "phonon_energy_meV": {"HSE06": 26, "DD-r²SCAN": 27, "HISS": 27, "r²SCAN": 27}, "Huang_Rhys_factor": {"HSE06": 52.0, "DD-r²SCAN": 52.0, "HISS": 56.0, "r²SCAN": 48.0}}], "electron_capture": {"reaction": "Ge_Si–Ti_Si(-2) + e⁻ → Ge_Si–Ti_Si(-3)", "centre": "repulsive", "energy_released_eV": {"HSE06": 2.07, "DD-r²SCAN": 2.59, "HISS": 2.3, "r²SCAN": 1.95}, "barrier_on_the_curves_eV": {"HSE06": 0.04, "HISS": 0.05, "r²SCAN": 0.04}, "Marcus's_barrier_eV": {"HSE06": 0.09, "DD-r²SCAN": 0.22, "HISS": 0.1, "r²SCAN": 0.09}, "emitted_light_eV": {"HSE06": 0.55, "DD-r²SCAN": 1.0, "HISS": 0.62, "r²SCAN": 0.52}, "its_width_at_0_K_eV": {"DD-r²SCAN": 0.59}, "absorbed_light_that_frees_the_carrier_eV": {"HSE06": 3.32, "DD-r²SCAN": 3.9, "HISS": 3.68, "r²SCAN": 3.1}, "doubts_on_the_cross_section": "A point charge overstates the repulsion of so heavy or weakly screened a carrier.", "direct_multiphonon_cross_section_at_300_K_cm²": {"HSE06": 5.3e-20, "DD-r²SCAN": 4.1e-21, "HISS": 4.5e-20, "r²SCAN": 5e-20}, "its_range_among_the_hybrids_in_decades": 1.1, "in_HSE06": {"coupling_eV_per_u½Å": 0.023, "coupling_taken_at": "Ge_Si–Ti_Si(-3)", "Sommerfeld_factor_at_300_K": 1.1e-05, "coefficient_at_300_K_cm³_per_s": 7.3e-13, "cross_section_cm²": {"150 K": 1.1e-21, "450 K": 3.3e-19}, "its_activation_energy_near_300_K_eV": 0.13}}, "hole_capture": {"reaction": "Ge_Si–Ti_Si(-3) + h⁺ → Ge_Si–Ti_Si(-2)", "centre": "attractive", "energy_released_eV": {"HSE06": 3.69, "DD-r²SCAN": 4.36, "HISS": 4.33, "r²SCAN": 3.04}, "barrier_rests_on_an_extended_curve_in": "HSE06, HISS and r²SCAN", "barrier_on_the_curves_eV": {"DD-r²SCAN": "not found, as too few points count"}, "Marcus's_barrier_eV": {"HSE06": 0.96, "DD-r²SCAN": 1.47, "HISS": 1.28, "r²SCAN": 0.6}, "emitted_light_eV": {"HSE06": 2.45, "DD-r²SCAN": 3.05, "HISS": 2.95, "r²SCAN": 1.89}, "its_width_at_0_K_eV": {"HSE06": 0.51, "DD-r²SCAN": 0.52, "HISS": 0.53, "r²SCAN": 0.49}, "absorbed_light_that_frees_the_carrier_eV": {"HSE06": 5.22, "DD-r²SCAN": 5.95, "HISS": 6.0, "r²SCAN": 4.46}, "doubts_on_the_cross_section": "An attractive centre often captures much faster through its hydrogen-like states.", "direct_multiphonon_cross_section_at_300_K_cm²": {"HSE06": 2.9e-24, "HISS": "under 1e-24", "r²SCAN": 3.5e-20}, "in_HSE06": {"coupling_eV_per_u½Å": 0.026, "coupling_taken_at": "Ge_Si–Ti_Si(-2)", "Sommerfeld_factor_at_300_K": 62.0, "coefficient_at_300_K_cm³_per_s": 3.4e-17, "cross_section_cm²": {"150 K": "under 1e-24", "450 K": 1.8e-23}, "its_activation_energy_near_300_K_eV": 0.09}}, "agreement_between_methods": {"the_level_lies": {"in the gap's upper half": "HSE06, DD-r²SCAN, HISS and r²SCAN"}, "the_lower_barrier_on_the_curves_is": {"the electron's": "HSE06, HISS and r²SCAN"}, "the_electron's_capture_is": {"inverted": "HSE06, DD-r²SCAN, HISS and r²SCAN"}, "the_hole's_capture_is": {"inverted": "HSE06, DD-r²SCAN, HISS and r²SCAN"}, "range_of_λ_among_the_hybrids_as_percent_of_its_mean": 10}, "atoms_in_HSE06": {"orbital_that_takes_the_carrier": "By Löwdin's projections at x = 0.5 and one k-point, which can make like atoms differ, it has 55% on Ge1 (mostly p), 12% on N2 (mostly p), 8% on N8 (mostly p), 6% on N4 (mostly p) and 6% on N3 (mostly p), and 1% on the half of the atoms that is furthest from the defect.", "bonds_and_near_distances_that_change_most_Å_from_-2_to_-3": ["N3–Ge1 1.857 → 1.995", "N4–Ge1 1.857 → 1.995", "N9–Ti1 2.876 → 2.978", "N2–Ge1 1.852 → 1.954", "N8–Ti1 2.015 → 1.985", "Si1–N3 1.718 → 1.694"], "columns": "atom | place at x = 0, in Å from the defect's middle | move to x = 1, in Å | moments at x = 0 and 1, in μB | Bader charges likewise", "nearest_atoms": ["Ge1 | -0.61 -0.66 0.00 | -0.07 0.45 0.00 | 0.47 0.00 | 1.64 1.15", "Ti1 | 1.26 2.50 0.00 | -0.02 -0.09 0.00 | 0.83 0.81 | 1.88 1.88", "N1 | -0.85 -3.62 -0.01 | -0.01 -0.05 0.00 | 0.00 0.00 | -2.31 -2.31", "N2 | -2.40 -1.14 0.00 | 0.01 -0.01 0.00 | 0.12 0.00 | -2.15 -2.22", "N3 | 0.22 -1.24 -1.56 | -0.03 0.07 0.04 | 0.07 0.00 | -2.16 -2.21", "N4 | 0.22 -1.24 1.56 | -0.03 0.07 -0.04 | 0.07 0.00 | -2.16 -2.21", "N5 | 0.42 2.87 -1.70 | 0.01 0.01 0.00 | 0.02 0.01 | -2.25 -2.26", "N6 | 0.42 2.87 1.70 | 0.01 0.01 0.00 | 0.02 0.01 | -2.25 -2.26", "N7 | 3.10 3.10 0.00 | -0.03 -0.02 0.00 | 0.02 0.01 | -2.23 -2.24", "N8 | 1.58 0.51 0.00 | 0.20 -0.01 0.00 | 0.10 0.02 | -2.23 -2.24", "Si1 | 1.66 -0.31 -1.50 | 0.00 -0.03 0.02 | 0.02 0.01 | 3.19 3.19", "N9 | 1.52 5.36 0.00 | 0.00 0.01 0.00 | 0.00 0.00 | -2.39 -2.40"]}, "curves_in_HSE06": {"columns": "x | Q in u½Å | the cell's energy in eV above its own minimum, of Ge_Si–Ti_Si(-2) | of Ge_Si–Ti_Si(-3). Brackets mark a point that the curve leaves out, as one charge's electrons are changing their state there or before it, and a dash one that wasn't obtained.", "points": ["-2.08 | -8.68 | (1.514) | (4.503)", "-1.43 | -5.94 | (1.229) | (3.756)", "-0.84 | -3.49 | 0.547 | (3.052)", "-0.37 | -1.55 | 0.123 | 2.315", "0.00 | 0.00 | 0.000 | 1.322", "0.25 | 1.04 | 0.062 | 0.769", "0.50 | 2.08 | 0.254 | 0.350", "0.75 | 3.12 | 0.580 | 0.089", "1.00 | 4.16 | 1.035 | 0.000", "1.31 | 5.47 | 1.763 | 0.141", "1.65 | 6.87 | (2.513) | 0.593", "2.00 | 8.35 | – | 1.383", "2.40 | 9.99 | – | 2.565"]}, "host_crystal": {"primitive_cell_Å": ["0.0000 0.0000 -2.9061", "3.8027 -6.5865 0.0000", "-7.6055 0.0000 0.0000"], "supercell_matrix": [[0, 2, 1], [0, 1, -1], [-4, -1, 0]], "nearest_image_Å": 13.2, "means_over_directions_in_r²SCAN": {"optical_permittivity": 4.02, "static_permittivity": 7.75, "mean_longitudinal_optical_phonon_meV": 130}, "masses_of_one_band_and_valley_in_HSE06": {"electron": {"density_of_states": 0.71, "harmonic_mean": 0.47}, "hole": {"density_of_states": 1.0, "harmonic_mean": 0.96}}}, "notes_on_the_results": {"notes_with_values_in_HSE06_unless_they_name_another_method": ["This Ge_Si–Ti_Si(-2) lies 1.00 eV above the lowest that was found at that charge, and so is metastable. The level between the two charges' lowest states is at 4.69 eV from the valence band's edge.", "In Ge_Si–Ti_Si(-2), Ge has left its site.", "Ge_Si–Ti_Si(-2) is never the lowest charge (a negative U), by at least 0.31 eV: -1 and -3 are equal at 5.01 eV from the valence band's edge.", "At the other charge's structure Ge_Si–Ti_Si(-2) has a lower electronic state than the one whose values are given: by 1.15 eV in HSE06 (net spin 0 μB) and 1.38 eV in r²SCAN (net spin 0 μB).", "In Ge_Si–Ti_Si(-3), Ge has left its site.", "In the search for starts this pair at -3 lay above its separated parts at every Fermi level, so there it isn't bound, and would last only while they can't move."]}, "run_times": ["HSE06 relaxation and search for lower electronic states in our DFT code, 4 runs (168 atoms): 31 to 42 s each on one H100.", "HSE06 in our DFT code: both charges' relaxations, the points of both curves, and the searches for lower electronic states (168 atoms): 209 s on one H100.", "HSE06 relaxation of the perfect supercell, and band edges in the primitive cell, in our DFT code (168 atoms): 27 s on one H200.", "HSE06 electron–phonon couplings with the band edges in our DFT code (168 atoms): 146 s on one H100.", "DD-r²SCAN in our DFT code: both charges' relaxations, the points of both curves, and the searches for lower electronic states (168 atoms): 244 s on one H100.", "DD-r²SCAN relaxation of the perfect supercell, and band edges in the primitive cell, in our DFT code (168 atoms): 17 s on one H200.", "HISS in our DFT code: both charges' relaxations, the points of both curves, and the searches for lower electronic states (168 atoms): 259 s on one H100.", "HISS relaxation of the perfect supercell, and band edges in the primitive cell, in our DFT code (168 atoms): 37 s on one H200.", "r²SCAN in our DFT code: both charges' relaxations, the points of both curves, and the searches for lower electronic states (168 atoms): 1,462 s on 32 vCPUs (Intel Xeon Platinum 8259CL).", "r²SCAN relaxation of the perfect supercell, and band edges in the primitive cell, in our DFT code (168 atoms): 12 s on 32 vCPUs (AMD EPYC)."]}